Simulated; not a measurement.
{"formula": "CaGd2O4", "space_group": "Cmcm", "property": "orbital make-up of the electronic states", "method": {"name": "r²SCAN, with Löwdin's projections of the states", "program": "our DFT code", "known_error": "In our tests on 61 crystals, our DFT code and VASP agreed within 0.05 eV on a centre and 1 point on a share nine times in ten, but another choice of orbitals often changes a share by 10 to 60% of itself, and typically moves a centre by 0.1 eV, or by 0.3 for an early metal's d and 0.7 for a metal's p."}, "notes": ["Our DFT code projects the states on free atoms' orbitals, made orthogonal by Löwdin's method, and our own script averages over energy, so counts and shares are approximate.", "A shell's centre is the mean energy of the middle 80% of its filled states, over all its element's atoms, and its marks are the means around their 10% and 90% points. Its count includes its share of the bonds, so a formally empty shell has one too.", "What a shell has below the lowest energy that is counted, as in the 2s bands of N, O and F, is left out, so its count can be short.", "r²SCAN puts Gd's filled 4f states about 3 eV too high, and its empty ones too low.", "Energies are from the valence-band top, and states are counted down to −12 eV. A shell may have gaps between its marks, so its centre is a mean and needn't be a level. Weight in a distant band can pull a mark far out, and the centre too.", "The shares of the highest filled and the lowest empty state are means over any states that are degenerate with them. Those within 0.3 eV can differ, since a flatter band nearby can outweigh that state.", "The rest of the states lies in shells that aren't named, such as most elements' outer s, or in no orbital, as between the atoms. Most metals' empty p shells aren't projected on, so their neighbours' counts and shares take in part of that weight.", "The empty d shell of Ca is projected on for the shares, and not for the counts.", "The d shells of Ca and Gd are wide enough to take in part of the neighbours' states, so their weight in the filled states can be too high.", "These states are calculated without spin–orbit coupling, which would split Gd 4f.", "The remaining notes are on the crystal's structure and ground state.", "The gap in r²SCAN is typically 20 to 30% too narrow, by our tests.", "r²SCAN can choose the wrong magnetic order, or give one to a crystal that really has none."], "caution": "The crystal's structure or ground state is in some doubt; see the notes after the results.", "values": {"filled_shells": {"Gd 5d": {"electrons_per_atom": 1.3, "centre_eV": -2.08, "lower_mark_eV": -2.9, "upper_mark_eV": -0.9}, "Gd 4f": {"electrons_per_atom": 7.1, "centre_eV": -2.03, "lower_mark_eV": -2.4, "upper_mark_eV": -1.2}, "O 2p": {"electrons_per_atom": 5.0, "centre_eV": -1.52, "lower_mark_eV": -2.7, "upper_mark_eV": -0.4}}, "shares_within_0.3_eV_of_the_valence_band_top_percent": {"O 2p": 81, "Gd 4f": 13, "Gd 5d": 2, "Ca 3d": 1, "the rest": 3}, "shares_within_0.3_eV_of_the_conduction_band_bottom_percent": {"Gd 5d": 75, "Ca 3d": 11, "O 2p": 8, "Gd 4f": 4, "the rest": 2}, "shares_of_the_highest_filled_state_percent": {"O 2p": 83, "Gd 4f": 13, "Ca 3d": 1, "Gd 5d": 1, "the rest": 2}, "shares_of_the_lowest_empty_state_percent": {"Gd 5d": 75, "Ca 3d": 13, "O 2p": 8, "Gd 4f": 2, "the rest": 2}}, "structure": {"cell": {"a": 3.344, "b": 11.167, "c": 11.009}, "sites": [["Ca", "4c", 0, 0.1125, 0.25], ["Gd", "8f", 0, 0.368, 0.0753], ["O", "4a", 0, 0, 0], ["O", "4c", 0, 0.4711, 0.25], ["O", "8f", 0, 0.268, 0.6144]], "relaxed_in": "r²SCAN", "starting_structure": "a calculated one from the Materials Project"}, "ground_state": {"method": "r²SCAN", "program": "our DFT code", "energy_above_hull_meV_per_atom": 92, "magnetic_order": "antiferromagnetic"}, "notes_on_the_results": {"notes": ["The remaining notes are on the crystal's structure and ground state.", "Another structure of this formula, one from the Materials Project in space group Pnma, lies 17 meV per atom below the crystal.", "In rougher runs, whose k-points may differ, another magnetic order has nearly the lowest one's energy, and a gap in r²SCAN that is about 0.3 eV narrower."]}, "run_times": {"this_property": ["Our DFT code, r²SCAN single point with density of states, 2 runs (14 atoms, 192 k-points, 1,445-point k-mesh for the density of states, spin-polarised): 2.4 to 2.6 min each on 16 vCPUs (AMD EPYC).", "Of these, the runs added for the analysis of the shells (methods run: r²SCAN) used 42 vCPU-minutes.", "Of these, the runs added for the analysis of the band edges (methods run: r²SCAN) used 38 vCPU-minutes.", "A calculation may also rest on runs that weren't added for it."]}}